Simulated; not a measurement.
{"formula": "NbRh5", "space_group": "Cmmm", "property": "Bader charges", "method": {"name": "r²SCAN, with Bader's analysis of the density", "program": "our DFT code", "known_error": "In our tests on over 100 crystals, our DFT code's and VASP's mean charges of an element differed by 0.01 e in the median, and by about 0.3 e at most, in perchlorates, where our DFT code's match a calculation with all the electrons."}, "notes": ["Sites are numbered by element in the order of the structure's list, and are given only where an element's atoms differ by 0.05 e or more.", "A Bader charge is not an oxidation state: in a salt it's usually smaller, and in an alloy it also counts how the atoms share the space.", "Our own script averages the atoms' charges, and gives any maximum of the density on a bond between two like atoms of a non-metal or metalloid to those atoms.", "Electrons between the atoms, as in an electride, count as an atom's unless the density has a maximum there."], "values": {"mean_charges_e": {"Nb": 1.52, "Rh": -0.3}, "charges_of_unlike_sites_e": {"Rh1": -0.41, "Rh2": -0.28, "Rh3": -0.28}, "mean_basin_volumes_Å3": {"Nb": 11.6, "Rh": 14.8}}, "structure": {"cell": {"a": 3.849, "b": 11.506, "c": 3.863}, "sites": [["Nb", "2a", 0, 0, 0], ["Rh", "2c", 0.5, 0, 0.5], ["Rh", "4i", 0, 0.3373, 0], ["Rh", "4j", 0, 0.1683, 0.5]], "relaxed_in": "r²SCAN", "starting_structure": "a calculated one from the Alexandria database"}, "ground_state": {"method": "r²SCAN", "program": "our DFT code", "energy_above_hull_meV_per_atom": 12, "magnetic_order": "none"}, "run_times": {"this_property": ["Our DFT code, r²SCAN single point with Bader charges (6 atoms, 972 k-points): 17 s on 4 vCPUs (AMD EPYC)."]}}